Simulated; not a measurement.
{"material": "C2/m TiO(001) on P-3m1 PtSe₂(0001)", "family": "joints between two conductors", "design": {"substrate": "PtSe2", "film": "TiO", "fit": 1}, "method": "One abrupt interface between two stoichiometric slabs in vacuum, at 0 K, with the film strained to the substrate. Indices are on the axes of each space group's standard setting. Each crystal was relaxed beforehand in r²SCAN+rVV10 in VASP. The learned potential PET-MAD ranked its faces and endings, and with D3 chose the arrangement, and but for magnetic metals and some other magnets set the film's thinning and inner displacements and each slab's far face, which DFT holds as they are. r²SCAN+rVV10 in our DFT code (PAW, 480 eV, dipole correction) relaxed up to 6 Å on each side of the interface, and the same atoms of each slab alone, for up to three pairs of endings. The values are those of the pair with the highest work of separation less the cost of its two cuts, which is the potential's less what the bare slabs gain in DFT.", "check_against_measurements": {"summary": "The works were compared with published values for 30 pairs. The 6 pairs of solid elements, whose values rest on estimated surface energies, were 0.27 J/m² off (root mean square), but the 24 of a metal on a carbide, nitride or boride, mostly measured as liquid drops and then raised by 28% (the median by which the solid metals' calculated surface energies exceed their liquids' measured surface tensions), were 1.3 J/m² too high on average, and their differences hardly beat predicting none (1.15 against 1.26 J/m²). The work functions of 41 faces, nearly all of elements, were 0.31 eV off, and 0.11 eV too low on average. Works between other compounds, and the distance, are unchecked. About a fifth of the library was added after this comparison: most of its magnets, ordered alloys and semimetals, every crystal of over 24 atoms, and those with Pr, Nd or a noble gas.", "properties": {"work of separation": {"bar": "missed, with an error in a change of 1.18 J/m², against a bar of 0.45 and 1.44 for predicting no change", "least_change_taken_as_resolved": "1.45 J/m²"}, "contact potential": {"bar": "missed, with an error in a change of 0.41 eV, against a bar of 0.30 and 0.82 for predicting no change", "least_change_taken_as_resolved": "0.45 eV"}}}, "warnings": ["Nothing tests how far the two crystals would react in time, or whether this interface could be grown. Other faces, endings or oxygen contents can give very different values."], "caution": "Some of these results are doubtful; see the notes after them.", "substrate": {"formula": "PtSe2", "space_group": "P-3m1", "lattice_lengths_A": [3.73, 3.73, 5.346], "face": "(0001)", "cells_in_the_ending": 1, "outer_planes_before_relaxing": "Se, Pt at 1.3 Å, Se at 2.6 Å", "on_the_relaxed_bare_face": "each element's outermost atom lies at a depth of 0.0 Å for Se and 1.3 Å for Pt", "bare_work_function_eV": 4.94}, "film": {"formula": "TiO", "space_group": "C2/m", "lattice_lengths_A": [9.291, 4.128, 5.825], "face": "(001)", "cells_in_the_ending": 1, "outer_planes_before_relaxing": "TiO, TiO at 0.9 Å, Ti at 1.8 Å, TiO at 2.7 Å", "on_the_relaxed_bare_face": "each element's outermost atom lies at a depth of 0.0 Å for O and 0.2 Å for Ti", "note": "The lattice lengths are the unstrained crystal's, and the bare levels the strained film's.", "bare_work_function_eV": 2.82}, "fit": "4 cells of TiO(001) on 6 of PtSe₂(0001), with [1-30] along [11-20], in 72.3 Å² and 174 atoms; the film is strained by −1.1% and −4.7% in the plane and +2.2% along its normal", "values": {"work_of_separation_J_per_m2": 1.43, "shortest_distance_across_A": 2.46, "contact_potential_eV": -2.13}, "standard_errors": {"contact_potential_eV": 0.18}, "definitions": {"work_of_separation_J_per_m2": "The energy to part the interface into two relaxed slabs, with the film still strained.", "shortest_distance_across_A": "The shortest distance between an atom of the substrate and one of the film.", "contact_potential_eV": "The film's work function less the substrate's, on the bare faces that join.", "standard_errors": "Rough allowances for tied endings, a field in a slab, charge in r²SCAN's bands or a semimetal's gap on the k-mesh. They aren't statistical, and leave out the method's own error."}, "search": ["the learned potential PET-MAD, with D3's dispersion, relaxed 32 placings of 2 pairs of endings, and has a work of separation of 1.63 J/m² for this one", "PtSe₂ ends, before relaxing and in one cell of its face, in Se, Pt at 1.3 Å, Se at 2.6 Å", "TiO ends, before relaxing and in one cell of its face, in TiO, TiO at 0.9 Å, Ti at 1.8 Å, TiO at 2.7 Å"], "other_endings": ["in the same DFT with TiO ending in O, TiO at 1.0 Å, TiO at 1.9 Å, Ti at 2.8 Å, which ranks 0.91 J/m² behind: contact potential −0.86 eV and work of separation 0.49 J/m², with a bare work function of 4.09 eV for TiO and O–Se nearest across (its joined cell's furthest atom, of O, moved 0.38 Å)"], "bonding": "shortest distance across 2.46 Å (Ti–Se, the film's atom first); contacts within 1.17 times their covalent radii and 0.7 Å of both atoms' shortest: Ti–Se 13.8 per nm² at 2.46–3.16 Å, Ti–Pt 1.4 per nm² at 2.83 Å", "structure": {"cell_A": [[-7.461, 0.0, 0.0], [1.865, -9.692, 0.0], [0.0, 0.0, 44.8]], "symbols": "Se Pt Se Se Pt Se Se Pt Se Se Pt Se Se Pt Se Se Pt Se Se Pt Se Se Pt Se Se Pt Se Se Pt Se Se Pt Se Se Pt Se Se Pt Se Se Pt Se Se Pt Se Se Pt Se Se Pt Se Se Pt Se O O Ti Ti O Ti O Ti Ti O O O Ti Ti O Ti O Ti Ti O O O Ti Ti O Ti O Ti Ti O O O Ti Ti O Ti O Ti Ti O O O Ti Ti O Ti O Ti Ti O O O Ti Ti O Ti O Ti Ti O O O Ti Ti O Ti O Ti Ti O O O Ti Ti O Ti O Ti Ti O O O Ti Ti O Ti O Ti Ti O O O Ti Ti O Ti O Ti Ti O O O Ti Ti O Ti O Ti Ti O O O Ti Ti O Ti O Ti Ti O", "substrate_atoms": 54, "positions_from_the_learned_potential_A": [[-1.86, -5.39, 6.79], [-3.72, -6.46, 8.1], [-3.73, -4.31, 9.38], [-1.87, -5.38, 12.08], [-3.73, -6.46, 13.38], [-3.73, -4.31, 14.69], [-1.81, -5.28, 17.39], [-3.7, -6.32, 18.65], [-3.84, -4.1, 19.72], [-3.72, -2.15, 6.79], [-5.59, -3.23, 8.1], [-5.59, -1.08, 9.38], [-3.73, -2.15, 12.08], [-5.6, -3.23, 13.38], [-5.6, -1.08, 14.69], [-3.74, -2.16, 17.07], [-5.66, -3.15, 18.32], [-5.8, -1.17, 19.71], [-5.59, -5.39, 6.79], [0.01, -6.46, 8.1], [0.0, -4.31, 9.38], [-5.6, -5.38, 12.08], [-0.0, -6.46, 13.38], [-0.0, -4.31, 14.69], [-5.65, -5.44, 17.24], [0.03, -6.29, 18.81], [0.12, -3.98, 19.92], [0.01, -2.15, 6.79], [-1.86, -3.23, 8.1], [-1.86, -1.08, 9.38], [-0.0, -2.15, 12.08], [-1.87, -3.23, 13.38], [-1.87, -1.08, 14.69], [-0.15, -2.01, 17.19], [-1.93, -3.07, 18.57], [-2.14, -1.06, 20.4], [0.01, -8.62, 6.79], [-3.72, -0.0, 8.1], [-1.86, -7.54, 9.38], [-0.0, -8.61, 12.08], [-1.87, -9.69, 13.38], [-1.87, -7.54, 14.69], [-0.21, -8.49, 17.62], [-1.95, -9.64, 18.93], [-1.91, -6.72, 20.45], [-3.72, -8.62, 6.79], [-7.46, -0.0, 8.1], [-5.59, -7.54, 9.38], [-3.73, -8.61, 12.08], [0.0, 0.0, 13.38], [-5.6, -7.54, 14.69], [-3.52, -8.48, 17.43], [1.77, -9.63, 18.54], [-5.47, -7.57, 19.9], [-0.55, -4.1, 38.01], [-5.33, -4.33, 37.11], [0.42, -5.45, 37.31], [-4.25, -5.85, 36.34], [-6.0, -6.9, 36.22], [-5.89, -3.54, 35.3], [-4.87, -4.99, 34.41], [0.87, -6.09, 34.36], [-0.58, -4.03, 33.44], [-6.44, -2.77, 33.42], [0.43, -5.47, 32.49], [-4.34, -5.74, 31.54], [-6.02, -6.88, 31.5], [-0.02, -4.88, 30.62], [-5.95, -3.48, 30.53], [-4.91, -4.94, 29.65], [-0.61, -3.98, 28.77], [-5.62, -7.44, 28.69], [0.4, -5.44, 27.8], [-5.48, -4.14, 27.76], [-6.06, -6.86, 26.82], [-0.12, -4.7, 25.91], [-5.98, -3.44, 25.86], [0.94, -6.22, 24.95], [-4.94, -4.93, 24.94], [-0.65, -3.96, 24.02], [0.33, -5.38, 23.07], [-5.51, -4.12, 23.09], [-6.14, -6.77, 22.12], [-4.48, -5.63, 22.21], [0.39, -8.94, 38.01], [-4.4, -9.18, 37.11], [-0.52, -0.6, 37.31], [-5.18, -1.01, 36.34], [-6.93, -2.06, 36.22], [-4.96, -8.38, 35.3], [-5.81, -0.15, 34.41], [-0.06, -1.24, 34.36], [0.36, -8.87, 33.44], [-5.51, -7.61, 33.42], [-0.5, -0.63, 32.49], [-5.28, -0.9, 31.54], [-6.95, -2.03, 31.5], [-0.95, -0.03, 30.62], [-5.02, -8.33, 30.53], [-5.85, -0.1, 29.65], [0.32, -8.83, 28.77], [-6.55, -2.59, 28.69], [-0.54, -0.59, 27.8], [-4.55, -8.99, 27.76], [-6.99, -2.01, 26.82], [0.81, -9.55, 25.9], [-5.05, -8.29, 25.88], [0.03, -1.37, 24.93], [-5.85, -0.09, 24.95], [0.28, -8.83, 23.99], [-0.53, -0.58, 23.05], [-4.58, -8.95, 23.14], [-7.04, -1.96, 21.92], [-5.32, -0.65, 22.29], [-4.74, -1.67, 38.01], [-2.07, -1.91, 37.11], [-3.78, -3.02, 37.31], [-0.99, -3.43, 36.34], [-2.74, -4.48, 36.22], [-2.63, -1.11, 35.3], [-1.61, -2.57, 34.41], [-3.33, -3.66, 34.36], [-4.77, -1.61, 33.44], [-3.18, -0.34, 33.42], [-3.76, -3.05, 32.49], [-1.08, -3.32, 31.54], [-2.76, -4.45, 31.5], [-4.21, -2.45, 30.62], [-2.69, -1.06, 30.53], [-1.65, -2.52, 29.65], [-4.81, -1.56, 28.77], [-2.35, -5.01, 28.69], [-3.8, -3.01, 27.8], [-2.22, -1.72, 27.76], [-2.8, -4.42, 26.81], [-4.32, -2.27, 25.89], [-2.72, -1.02, 25.85], [-3.26, -3.79, 24.93], [-1.68, -2.49, 24.9], [-4.84, -1.54, 23.96], [-3.81, -2.99, 23.01], [-2.25, -1.68, 22.98], [-2.83, -4.47, 22.04], [-1.2, -3.23, 22.26], [-3.81, -6.52, 38.01], [-1.14, -6.76, 37.11], [-2.85, -7.87, 37.31], [-0.06, -8.28, 36.34], [-1.8, -9.33, 36.22], [-1.69, -5.96, 35.3], [-0.68, -7.42, 34.41], [-2.39, -8.51, 34.36], [-3.84, -6.45, 33.44], [-2.24, -5.19, 33.42], [-2.83, -7.9, 32.49], [-0.15, -8.17, 31.54], [-1.83, -9.3, 31.5], [-3.28, -7.3, 30.62], [-1.76, -5.91, 30.53], [-0.72, -7.37, 29.65], [-3.88, -6.41, 28.77], [-3.29, -0.17, 28.69], [-2.87, -7.86, 27.8], [-1.29, -6.56, 27.76], [-1.86, -9.28, 26.82], [-3.39, -7.12, 25.91], [-1.79, -5.86, 25.87], [-2.31, -8.64, 24.96], [-0.73, -7.36, 24.95], [-3.92, -6.4, 23.99], [-2.87, -7.89, 23.09], [-1.33, -6.58, 23.08], [-1.87, -9.12, 21.73], [-0.21, -8.07, 22.23]], "relaxed_positions_A": [[-1.86, -5.39, 6.79], [-3.72, -6.46, 8.1], [-3.73, -4.31, 9.38], [-1.87, -5.38, 12.08], [-3.73, -6.46, 13.38], [-3.73, -4.31, 14.69], [-1.84, -5.31, 17.37], [-3.72, -6.27, 18.69], [-3.78, -4.03, 19.74], [-3.72, -2.15, 6.79], [-5.59, -3.23, 8.1], [-5.59, -1.08, 9.38], [-3.73, -2.15, 12.08], [-5.6, -3.23, 13.38], [-5.6, -1.08, 14.69], [-3.71, -2.12, 17.05], [-5.64, -3.13, 18.3], [-5.83, -1.15, 19.68], [-5.59, -5.39, 6.79], [0.01, -6.46, 8.1], [0.0, -4.31, 9.38], [-5.6, -5.38, 12.08], [0.0, -6.46, 13.38], [0.0, -4.31, 14.69], [-5.64, -5.47, 17.27], [0.0, -6.29, 18.82], [0.12, -3.96, 19.89], [0.01, -2.15, 6.79], [-1.86, -3.23, 8.1], [-1.86, -1.08, 9.38], [0.0, -2.15, 12.08], [-1.87, -3.23, 13.38], [-1.87, -1.08, 14.69], [-0.12, -1.99, 17.15], [-1.89, -3.07, 18.47], [-2.25, -1.06, 20.53], [0.01, -8.62, 6.79], [-3.72, -0.0, 8.1], [-1.86, -7.54, 9.38], [0.0, -8.61, 12.08], [-1.87, -9.69, 13.38], [-1.87, -7.54, 14.69], [-0.22, -8.49, 17.66], [-1.97, -9.62, 18.99], [-1.94, -6.67, 20.48], [-3.72, -8.62, 6.79], [-7.46, -0.0, 8.1], [-5.59, -7.54, 9.38], [-3.73, -8.61, 12.08], [0.0, 0.0, 13.38], [-5.6, -7.54, 14.69], [-3.44, -8.41, 17.46], [1.77, -9.63, 18.49], [-5.47, -7.6, 19.94], [-0.55, -4.14, 38.07], [-5.33, -4.38, 37.17], [0.41, -5.49, 37.38], [-4.25, -5.9, 36.4], [-6.0, -6.95, 36.28], [-5.89, -3.58, 35.36], [-4.88, -5.04, 34.47], [0.87, -6.13, 34.42], [-0.58, -4.08, 33.5], [-6.44, -2.81, 33.48], [0.43, -5.52, 32.55], [-4.35, -5.79, 31.6], [-6.02, -6.92, 31.56], [-0.02, -4.92, 30.68], [-5.95, -3.53, 30.59], [-4.92, -4.99, 29.71], [-0.62, -4.03, 28.83], [-5.62, -7.48, 28.75], [0.39, -5.48, 27.86], [-5.48, -4.19, 27.82], [-6.06, -6.9, 26.89], [-0.11, -4.76, 25.95], [-5.99, -3.47, 25.91], [0.98, -6.31, 25.02], [-4.98, -4.91, 24.93], [-0.67, -3.97, 24.07], [0.35, -5.43, 23.2], [-5.6, -4.04, 23.11], [-6.12, -6.82, 22.18], [-4.55, -5.57, 22.26], [0.38, -8.99, 38.07], [-4.4, -9.23, 37.17], [-0.52, -0.65, 37.38], [-5.19, -1.05, 36.4], [-6.94, -2.11, 36.28], [-4.96, -8.43, 35.36], [-5.81, -0.19, 34.47], [-0.06, -1.29, 34.42], [0.35, -8.92, 33.5], [-5.51, -7.66, 33.48], [-0.5, -0.68, 32.55], [-5.28, -0.94, 31.6], [-6.96, -2.08, 31.56], [-0.95, -0.08, 30.68], [-5.02, -8.37, 30.59], [-5.85, -0.15, 29.71], [0.32, -8.88, 28.83], [-6.55, -2.64, 28.75], [-0.54, -0.64, 27.86], [-4.55, -9.03, 27.82], [-6.99, -2.05, 26.87], [0.83, -9.62, 25.93], [-5.05, -8.33, 25.91], [0.06, -1.47, 24.98], [-5.9, -0.07, 24.94], [0.25, -8.84, 24.04], [-0.53, -0.61, 23.15], [-4.64, -8.89, 23.14], [-7.08, -2.0, 22.0], [-5.35, -0.6, 22.29], [-4.74, -1.72, 38.07], [-2.07, -1.96, 37.17], [-3.78, -3.07, 37.38], [-0.99, -3.48, 36.4], [-2.74, -4.53, 36.28], [-2.63, -1.16, 35.36], [-1.61, -2.62, 34.47], [-3.33, -3.71, 34.42], [-4.78, -1.65, 33.5], [-3.18, -0.39, 33.48], [-3.77, -3.1, 32.55], [-1.08, -3.37, 31.6], [-2.76, -4.5, 31.56], [-4.21, -2.5, 30.68], [-2.69, -1.11, 30.59], [-1.65, -2.57, 29.71], [-4.81, -1.61, 28.83], [-2.36, -5.06, 28.75], [-3.8, -3.06, 27.86], [-2.22, -1.76, 27.82], [-2.79, -4.46, 26.87], [-4.3, -2.32, 25.93], [-2.73, -1.05, 25.88], [-3.23, -3.86, 25.0], [-1.72, -2.48, 24.89], [-4.87, -1.53, 24.02], [-3.84, -2.99, 23.14], [-2.31, -1.65, 22.98], [-2.88, -4.44, 22.14], [-1.25, -3.23, 22.28], [-3.81, -6.57, 38.07], [-1.14, -6.8, 37.17], [-2.85, -7.92, 37.38], [-0.06, -8.32, 36.4], [-1.81, -9.37, 36.28], [-1.7, -6.01, 35.36], [-0.68, -7.46, 34.47], [-2.4, -8.56, 34.42], [-3.84, -6.5, 33.5], [-2.25, -5.24, 33.48], [-2.83, -7.94, 32.55], [-0.15, -8.21, 31.6], [-1.83, -9.35, 31.56], [-3.28, -7.35, 30.68], [-1.76, -5.95, 30.59], [-0.72, -7.41, 29.71], [-3.88, -6.45, 28.83], [-3.29, -0.22, 28.75], [-2.87, -7.91, 27.86], [-1.29, -6.61, 27.82], [-1.86, -9.32, 26.89], [-3.38, -7.16, 25.95], [-1.8, -5.9, 25.9], [-2.29, -8.7, 25.04], [-0.76, -7.35, 24.94], [-3.92, -6.38, 24.05], [-2.88, -7.9, 23.19], [-1.39, -6.5, 23.11], [-1.91, -9.07, 21.76], [-0.25, -8.03, 22.29]], "largest_force_eV_per_A": 0.035}, "notes_on_the_results": {"warnings": ["PtSe₂ has few states at its Fermi level, which its faces, strain or doping can therefore move, and it's calculated without spin–orbit coupling. On this k-mesh its slab shows a gap of 0.36 eV, within which that level is unsure, and the standard errors allow half of it.", "The calculated cell of PtSe₂ differs in shape from its measured one by over 5%, so the fit and the strains may not be the real crystal's."]}, "run_times": ["structure search with the learned potential PET-MAD and D3 (174 atoms): 316 s on 16 vCPUs (Intel Xeon).", "r²SCAN+rVV10 relaxation of a slab in our DFT code, 5 runs (54 to 174 atoms): 27 to 886 s each on 16 vCPUs (AMD EPYC).", "r²SCAN+rVV10 single point of a slab in our DFT code, 2 runs (174 atoms): 417 to 1,152 s each on 60 vCPUs (AMD EPYC, Intel Xeon).", "r²SCAN+rVV10 single point of a slab in our DFT code, 3 runs (54 to 120 atoms): 131 to 328 s each on 16 vCPUs (AMD EPYC)."]}